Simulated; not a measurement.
{"formula": "La2FeIrSi4", "space_group": "Amm2", "property": "altermagnetism and spin splitting", "method": {"name": "r²SCAN", "program": "dft", "known_error": "Its classing of a given order agreed with a second analysis for all 137 antiferromagnets in our tests, so it is as sure as the calculated order and structure."}, "notes": ["In the calculated order, spins are opposed in all of the Fe–Fe pairs at 4.08 Å and in none at 4.24 Å. The real crystal's pattern can be another.", "The values leave out spin–orbit coupling.", "The remaining notes are on the crystal's structure and ground state.", "r²SCAN puts the magnetic metals Cr, Fe and Co too low in energy beside many of their compounds, so one that has been made can seem unstable, most of all where that element is among its competing phases."], "caution": "The crystal's structure or ground state is in some doubt; see the notes after the results.", "structure": {"cell": {"a": 4.078, "b": 4.237, "c": 17.31}, "sites": [["La", "2a", 0, 0, 0], ["La", "2b", 0.5, 0, 0.2067], ["Fe", "2a", 0, 0, 0.3521], ["Ir", "2b", 0.5, 0, 0.8535], ["Si", "2a", 0, 0, 0.6395], ["Si", "2a", 0, 0, 0.786], ["Si", "2b", 0.5, 0, 0.4184], ["Si", "2b", 0.5, 0, 0.5652]], "relaxed_in": "r²SCAN", "starting_structure": "a calculated one from the Open Quantum Materials Database"}, "values": {"is_altermagnet": false, "largest_spin_moment_within_a_sphere_μB": 1.65}, "ground_state": {"method": "r²SCAN", "program": "dft", "energy_above_hull_meV_per_atom": 30, "magnetic_order": "antiferromagnetic"}, "notes_on_the_results": {"notes": ["It isn't an altermagnet, since a translation takes one spin's atoms to the other's, which makes the two spins' bands the same at every k-point. None of the orders that were searched is one.", "The remaining notes are on the crystal's structure and ground state.", "Only some starts reach its moments, and DFT often gives such a metal moments that the real one lacks, so this one's may not be real."]}}